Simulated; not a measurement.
{"fragment": "HCHO", "formula": "CH2O", "face": "C54-TiSi₂(111)", "about": "Part of a network of reactions for the thermal atomic layer deposition of TiSi2 on itself. The slab was cut from the crystal at rev-vdW-DF2's lattice (a = 4.805, b = 8.267, c = 8.541 Å), and is 6.9 Å thick, with its lowest 42% of atoms held and Si outermost. In rev-vdW-DF2 it had the lowest surface energy of 26 endings of 9 low-index faces that aren't polar, each in its smallest cell, at chemical potentials midway between those of the film's equilibria with its two neighbouring solids. In rev-vdW-DF2's tests of this slab with Cl, CO and an adatom, a finer k-mesh than the energies' moved an energy of adsorption by up to 0.01 eV (1.1%), a wider cell (where the site was the same) by 0.006 eV (0.5%), and more held layers by 0.04 eV (3.5%), where the percentages are of those energies' mean size. The film is taken to be this form of the crystal, though it may grow in another, or be amorphous.", "method": "Plane-wave PAW DFT. rev-vdW-DF2 made the structures and vibrations, from starts that learned potentials proposed, and r²SCAN+rVV10, optB88-vdW and RPBE are single points on those structures. optB88-vdW is close kin to rev-vdW-DF2, so their agreement shows little, and RPBE has no dispersion, so it binds large fragments too weakly. A star marks what is adsorbed. Each fragment is alone in its cell on a clean face, where a film that grows is crowded and rough. Energies are electronic, with no zero-point energy unless they say so. The slab is Ti24Si48, with its lowest 30 atoms held, in a cell of 1.36 nm² by 22.5 Å, with a dipole correction. Its k-mesh is 2×2 shifted for structures and 3×3 for energies, which are extrapolated from a Gaussian smearing of 0.2 eV. Each energy had a search for lower electronic states. rev-vdW-DF2's also tested for a magnet, and the other methods have spin only where it found one. Free molecules and solids were relaxed in rev-vdW-DF2 too, in cells and meshes of their own, and each method has one cutoff for them and the slab. Atoms count as bonded within 1.22 times the sum of their covalent radii plus 0.1 Å, and hollows of different stacking aren't told apart. Wavenumbers are with the slab held still, so by the reduced mass the stretch of a bond to one of its atoms is too low, by up to about half where that atom is much the lighter.", "search": "The learned potential PET-MAD relaxed 40 starts, which were made by docking it at random sites. It then tried 16 changes to the lowest. Another learned potential relaxed 96 more starts. DFT relaxed 5 of the proposed structures.", "known_errors": ["Against 9 binding energies of H, O and small molecules on Ru, Rh and Ir, derived from measurements, the mean absolute error was 0.33 eV (29% of the mean size) in rev-vdW-DF2, 0.49 (43%) in r²SCAN+rVV10, 0.33 (29%) in optB88-vdW and 0.29 (25%) in RPBE. In rev-vdW-DF2, all of them were too strong. RPBE's error is mostly that of NH₃ and two alkanes, which it binds too weakly or not at all. In rev-vdW-DF2, 7 differences between them of over 0.2 eV (0.61 on average) were 25% off, and 100% had the right sign. So rev-vdW-DF2 missed our pass mark (0.2 eV and 25%, with differences under 50% off and 85% right in sign). Trends between faces are barely tested. No measured case had a halogen, a precursor or a large ligand, or was on Mo or a compound.", "A random 75 early fragments were searched again, about three times as hard and from another seed. In rev-vdW-DF2 that found a state over 0.1 eV lower (3% of a mean formation energy) in 6 of them, by at most 0.8 eV. The larger ones among them had had about 50 to 65 starts on PET-MAD, where later ones have 112."], "adsorption_energy_eV": {"reaction": "HCHO(g) → HCHO*", "rev-vdW-DF2": -1.54, "r²SCAN+rVV10": -1.73, "optB88-vdW": -1.53, "RPBE": -0.81, "range": "0.92 eV, 66% of their mean size (0.20 eV without RPBE)", "signs": "agree"}, "formation_energy_eV": {"reaction": "CH4(g) + H2O(g) → HCHO* + 2 H2(g)", "rev-vdW-DF2": 0.79, "r²SCAN+rVV10": 0.88, "optB88-vdW": 0.73, "RPBE": 1.56, "range": "0.83 eV, 84% of their mean size (0.15 eV without RPBE)", "signs": "agree"}, "desorption": {"about": "Whole, by detailed balance with an ideal gas, assuming that every collision sticks with no barrier, on 15 sites a nm². It may react sooner. The adsorbate's atoms vibrate harmonically on a rigid slab, with imaginary modes and those under 50 cm⁻¹ raised to that, which understates the entropy of what is loosely bound.", "°C": [200, 300, 400], "rev-vdW-DF2_zero_point_change_on_adsorbing_eV": 0.09, "free_energy_of_adsorption_at_10_Pa_eV": {"rev-vdW-DF2": [-0.21, 0.05, 0.31], "r²SCAN+rVV10": [-0.4, -0.13, 0.13], "optB88-vdW": [-0.2, 0.07, 0.33], "RPBE": [0.52, 0.78, 1.04]}, "log10_rate_constant_per_s": {"rev-vdW-DF2": [1.9, 4.6, 6.4], "r²SCAN+rVV10": [0.0, 3.0, 5.1], "optB88-vdW": [2.1, 4.7, 6.5], "RPBE": [9.7, 11.0, 11.9], "range": [9.7, 8.0, 6.8], "range_without_RPBE": [2.1, 1.7, 1.4]}}, "in_rev-vdW-DF2": {"bonded": "C to 1 Si and 1 Ti; O to 1 Si and 1 Ti", "bonds_to_the_slab_Å": {"C1–Si(s)": [2.06], "C1–Ti(s)": [2.52], "O4–Si(s)": [1.76], "O4–Ti(s)": [2.17]}, "own_bonds_Å": {"C1–H2": 1.1, "C1–H3": 1.1, "C1–O4": 1.46}, "bader_charge_e": -1.32, "bader_charges_e": {"C1": -0.13, "H2": 0.05, "H3": 0.05, "O4": -1.3}, "work_function_eV": {"clean": 4.68, "with_it": 4.47}, "d_band_centre_of_the_bonded_atoms_when_clean_eV": 1.13, "largest_move_of_a_slab_atom_Å": 0.26, "wavenumbers_cm-1": "151 248 284 432 474 670 834 1146 1160 1387 2923 3028", "poses_and_their_eV_above_it_on_the_structures_mesh": [["C to 1 Si and 1 Ti; O to 1 Si and 1 Ti", 0.0], ["C to 1 Si; O to 1 Si and 1 Ti", 0.07], ["C to 1 Si; O to 1 Si and 1 Ti", 0.14], ["C to 1 Si; O to 1 Ti", 0.18]], "structure_Å": "C1 0.00 0.00 1.18; H2 0.42 0.81 1.80; H3 0.09 -0.97 1.70; O4 -1.41 0.31 0.97; Ti(s) -0.78 1.12 -0.94; Si(s) 1.07 -0.48 -0.52; Si(s) -2.35 -0.81 0.00"}, "run_times": ["a search for a fragment's poses with the learned potential PET-MAD (76 atoms): 200 s on 16 vCPUs (Intel Xeon).", "relaxations with a learned potential, and not DFT (76 atoms): 13 s on one shared H100.", "rev-vdW-DF2 relaxation of a slab, 6 runs (72 to 76 atoms): 25 to 303 s each on 16 vCPUs (AMD EPYC, Intel Xeon).", "rev-vdW-DF2 single point on a slab, with a search for lower electronic states, 4 runs (72 to 76 atoms): 15 to 195 s each on 16 vCPUs (AMD EPYC).", "r²SCAN+rVV10 single point on a slab, with a search for lower electronic states, 2 runs (72 to 76 atoms): 68 to 312 s each on 16 vCPUs (AMD EPYC, Intel Xeon).", "optB88-vdW single point on a slab, with a search for lower electronic states, 2 runs (72 to 76 atoms): 23 to 29 s each on 16 vCPUs (AMD EPYC).", "RPBE single point on a slab, with a search for lower electronic states, 2 runs (72 to 76 atoms): 29 to 31 s each on 16 vCPUs (AMD EPYC).", "rev-vdW-DF2 force constants of an adsorbate by finite differences in the DFT code (76 atoms): 940 s on 16 vCPUs (Intel Xeon)."]}